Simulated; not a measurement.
{"formula": "GaBF4", "space_group": "Pnma", "property": "effective masses", "method": {"name": "r²SCAN without spin–orbit coupling or phonons, as the bare bands' conductivity masses, averaged over each edge's carriers at 300 K", "program": "The DFT code and BoltzTraP2 26.3.1", "known_error": "We have no test on bands as narrow as its holes', whose masses depend strongly on the functional, and whose real carriers often hop as small polarons, while in our tests the electrons' masses of 12 semiconductors were 8% off HSE06's."}, "notes": ["A carrier's mass is the harmonic mean over directions.", "The distance to the next band is the least at one k-point, among the states within 0.1 eV of the edge.", "Coordinates of k are in the reciprocal axes of the conventional cell.", "The remaining notes are on the crystal's structure and ground state.", "The gap of a halide in r²SCAN is typically 25 to 35% too narrow, by our tests."], "structure": {"cell": {"a": 8.698, "b": 5.434, "c": 7.098}, "sites": [["Ga", "4c", 0.1929, 0.25, 0.1842], ["B", "4c", 0.076, 0.25, 0.6778], ["F", "4c", 0.1923, 0.25, 0.5396], ["F", "4c", 0.4312, 0.25, 0.9039], ["F", "8d", 0.0943, 0.0388, 0.791]], "relaxed_in": "r²SCAN", "starting_structure": "a calculated one from the Alexandria database"}, "values": {"electron_mass_mₑ": 0.93, "electron_masses_by_direction_mₑ": {"along b": 0.82, "along c": 0.96, "along a": 1.0}, "electron_density_of_states_mass_mₑ": 1.5, "effective_density_of_conduction_states_at_300_K_per_cm3": 4.4e+19, "conduction_bottom_at": "zone-boundary point k = (0, 0.5, 0.5)", "distance_to_the_next_conduction_band_eV": 0.0, "hole_mass_mₑ": 6.2, "hole_masses_by_direction_mₑ": {"along a": 3.3, "along b": 6.7, "along c": 34}, "hole_density_of_states_mass_mₑ": 12, "effective_density_of_valence_states_at_300_K_per_cm3": 9.9e+20, "valence_top_at": "near k = (0, 0.4, 0)", "distance_to_the_next_valence_band_eV": 0.0}, "ground_state": {"method": "r²SCAN", "program": "dft", "energy_above_hull_meV_per_atom": 11, "magnetic_order": "none"}, "notes_on_the_results": {"notes": ["Two bands meet at the conduction bottom."]}, "run_times": {"this_property": ["r²SCAN single point with band energies, 5 runs (24 atoms, 36 k-points): from 10 s (bands at 39 k-points) to 25 s (bands at 320 k-points) on 16 vCPUs (AMD EPYC), summing to 90 s.", "r²SCAN single point with band energies (24 atoms, 36 k-points, bands at 1 k-point): 17 s on 4 vCPUs (AMD EPYC).", "BoltzTraP2, band interpolation and Boltzmann transport (24 atoms, 8 bands, 477 irreducible k-points): 5 s on 4 vCPUs (AMD EPYC).", "Together these used 25 vCPU-minutes."]}}